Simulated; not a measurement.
{"molecule": "Au(PF3)", "what": "The cross section and rate for the ionisation of (trifluorophosphine)gold by electrons, with its polarisability, in the gas", "formula": "AuF3P", "ligands": {"PF3": "trifluorophosphine"}, "about": "Each species is calculated as one molecule in vacuum, in its lowest form found. Molecules are chosen to fill series, and some have never been made.", "series": ["The ions of M(PF3), in the gas", "The ions of AuL (L neutral), in the gas"], "method": {"structure": "The lowest form found of the neutral, a doublet, from starts that the learned potential OrbMol-v2 proposed. It was relaxed in ωB97X-D3(BJ), in PySCF.", "cross_section": "The binary-encounter-Bethe (BEB) model of Kim and Rudd (Phys. Rev. A 50, 3954), a formula with no fitted constant, on the binding and kinetic energies of Hartree–Fock orbitals from PySCF 2.15.1. Those are in def2-TZVP. The level with the largest share (97%) of the orbital that ωB97X-D3(BJ)'s ion lacks is moved to ωB97M-V's vertical ionisation energy, as is any that lies above that, and the others keep Hartree–Fock's energies, which are often too deep. The rates depend strongly on those levels, so they're rougher than the peak. It's the total over all the ions that a collision gives, but leaves out excitation followed by autoionisation. Orbitals of like energies are listed together. Atoms beyond Ne have that basis uncontracted, and SBKJC core potentials, after Huo and Kim (Chem. Phys. Lett. 319, 576). Ionisation from those cores is left out.", "on_G₀W₀'s_levels": "The same sum, on ωB97X-D3(BJ)'s orbitals in that basis, with their binding energies from PySCF's G₀W₀ (density-fitted, by analytic continuation), and with no level moved. Each estimates a band of the photoelectron spectrum, without spin–orbit coupling, though beyond about 20 eV a real band often breaks up into satellites. Levels that DFT puts deeper than 40 eV only keep DFT's energies, and are marked so. A level's make-up is Löwdin's, in the free atoms' orbitals. Each spin has levels of its own, which only roughly stand for the ion's multiplets.", "dipole_and_polarisability": "ωB97M-V without its VV10 term, in PySCF, with all electrons in x2c-TZVPPall and diffuse functions. The polarisability is the electronic part alone, from the dipole in small static fields."}, "checks_against_measurements": ["On 1 measured peak cross section of a transition metal's compound, BEB on Hartree–Fock's levels is off by 0.30 Å² (2.0%), but that is too few to judge. BEB on G₀W₀'s levels is off by 9.7%.", "The rates, and the cross sections away from the peak, aren't checked.", "On 23 measured first photoelectron bands of transition metals' compounds (mostly closed shells), G₀W₀ is off by a mean of 0.25 eV (2.6%) and at most 0.7 eV, which passes the limit of 5% that was set beforehand. Their deeper levels aren't checked.", "On 16 measured polarisabilities (of hydrides, halides, three metallocenes and OsO4), ωB97M-V is off by a mean of 0.31 Å³ (3.6%), which passes the limit of 6% that was set beforehand, as do its trends. It had no case like this one, so this counts as unchecked."], "vertical_ionisation_energy_eV": {"ωB97M-V": 7.31, "PBE0-D3(BJ)": 7.49, "r²SCAN-D4": 7.67, "B2GP-PLYP-D3(BJ)": 7.51, "CCSD(T)": 7.5}, "Hartree–Fock_orbitals_[binding_eV,kinetic_eV,electrons]": [[6.9, 17.7, 1, "moved to the ionisation energy"], [11.4, 54.0, 1], [11.8, 56.0, 1], [13.2, 68.4, 6], [13.6, 66.3, 2], [16.4, 52.5, 1], [17.1, 54.6, 1], [19.1, 90.9, 2], [19.5, 88.5, 4], [20.7, 81.9, 4], [22.1, 66.9, 2], [22.6, 75.4, 4], [26.1, 62.9, 2], [45.6, 104.6, 4], [47.1, 92.6, 2], [75.8, 67.9, 6], [128.5, 52.3, 2], [717.8, 1013.4, 6]], "BEB_cross_section_Å²": {"8 eV": 0.137, "10 eV": 0.534, "12 eV": 0.892, "15 eV": 1.73, "20 eV": 3.32, "30 eV": 6.28, "50 eV": 9.2, "70 eV": 10.2, "100 eV": 10.5, "200 eV": 9.11, "500 eV": 5.82, "1000 eV": 3.66}, "its_peak": {"eV": 94, "Å²": 10.5}, "BEB_rate_coefficient_for_Maxwellian_electrons_m³_per_s": {"kT = 2 eV": {"value": 5.7e-16, "with_the_methods'_highest_and_lowest_ionisation_energies": [4.5e-16, 5.7e-16]}, "kT = 3 eV": {"value": 3e-15, "with_the_methods'_highest_and_lowest_ionisation_energies": [2.6e-15, 3e-15]}, "kT = 5 eV": {"value": 1.5e-14, "with_the_methods'_highest_and_lowest_ionisation_energies": [1.3e-14, 1.5e-14]}, "kT = 10 eV": {"value": 6.7e-14, "with_the_methods'_highest_and_lowest_ionisation_energies": [6.5e-14, 6.7e-14]}}, "on_G₀W₀'s_levels": {"G₀W₀_levels_[binding_eV,kinetic_eV,electrons,make-up]": [[7.2, 24.4, 1, "65% Au 6s"], [10.4, 54.0, 1, "58% Au 5d, 23% Au 6s"], [10.8, 55.9, 1, "60% Au 5d"], [11.4, 68.2, 4, "100% Au 5d"], [11.7, 66.2, 2, "95% Au 5d"], [12.0, 66.0, 2, "95% Au 5d"], [14.8, 59.3, 1, "37% F 2p, 30% Au 5d"], [15.2, 60.9, 1, "39% F 2p, 31% Au 5d"], [16.6, 93.1, 2, "100% F 2p"], [17.0, 88.9, 4, "97% F 2p"], [18.1, 82.1, 4, "98% F 2p"], [19.4, 60.8, 2, "69% F 2p, 20% P 3p"], [20.1, 76.2, 4, "83% F 2p"], [23.3, 62.7, 2, "56% F 2p, 25% P 3s"], [39.0, 105.3, 4, "88% F 2s"], [40.5, 90.1, 2, "75% F 2s"], [67.5, 68.7, 6, "100% Au 5p", "DFT's"], [116.2, 53.8, 2, "99% Au 5s", "DFT's"], [675.7, 1012.8, 6, "100% F 1s", "DFT's"]], "BEB_cross_section_Å²": {"8 eV": 0.137, "10 eV": 0.482, "12 eV": 0.973, "15 eV": 2.25, "20 eV": 4.37, "30 eV": 7.99, "50 eV": 11.3, "70 eV": 12.3, "100 eV": 12.5, "200 eV": 10.7, "500 eV": 6.76, "1000 eV": 4.23}, "its_peak": {"eV": 90, "Å²": 12.6}, "BEB_rate_coefficient_for_Maxwellian_electrons_m³_per_s": {"kT = 2 eV": 6.2e-16, "kT = 3 eV": 3.5e-15, "kT = 5 eV": 1.8e-14, "kT = 10 eV": 8.5e-14}, "agreement": "Its first level, at 7.20 eV, is 1% below ωB97M-V's vertical ionisation energy without its spin–orbit shift. Its peak is 20% above that on Hartree–Fock's levels, and its rate at kT = 3 eV is 19% above theirs."}, "in_ωB97M-V": {"dipole_moment_D": 1.49, "mean_polarisability_Å³": 9.94}, "atoms_in_ωB97X-D3(BJ)_Å": "Au 0.000 0.000 0.000; F -0.086 1.990 -2.665; P 0.871 1.408 -1.581; F 2.003 0.875 -2.512; F 1.544 2.734 -1.111", "run_times": ["ωB97X-D3(BJ) relaxations of a neutral species, with its vibrations, and its single points in four functionals and with spin–orbit coupling, and its ions at that structure, its Hartree–Fock orbitals and its dipole in small fields, in PySCF (5 atoms): 450 s on 8 vCPUs (AMD EPYC).", "ωB97X-D3(BJ) single points of a neutral and its cation, with the neutral's Hartree–Fock orbitals and G0W0 levels, in PySCF (5 atoms): 87 s on 4 vCPUs (Intel Xeon)."]}